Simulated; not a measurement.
{"formula": "ZrTi3", "space_group": "Cmcm", "property": "Bader charges", "method": {"name": "r²SCAN, with Bader's analysis of the density", "program": "our DFT code", "known_error": "In our tests on over 100 crystals, our DFT code's and VASP's mean charges of an element differed by 0.01 e in the median, and by about 0.3 e at most, in perchlorates, where our DFT code's match a calculation with all the electrons."}, "notes": ["Sites are numbered by element in the order of the structure's list, and are given only where an element's atoms differ by 0.05 e or more.", "A Bader charge is not an oxidation state: in a salt it's usually smaller, and in an alloy it also counts how the atoms share the space.", "Our own script averages the atoms' charges, and gives any maximum of the density on a bond between two like atoms of a non-metal or metalloid to those atoms.", "Electrons between the atoms, as in an electride, count as an atom's unless the density has a maximum there."], "caution": "The crystal's structure or ground state is in some doubt; see the notes after the results.", "values": {"mean_charges_e": {"Zr": -0.47, "Ti": 0.16}, "charges_of_unlike_sites_e": {"Ti1": 0.34, "Ti2": 0.06}, "mean_basin_volumes_Å3": {"Zr": 23.8, "Ti": 17.2}}, "structure": {"cell": {"a": 6.063, "b": 10.429, "c": 4.777}, "sites": [["Zr", "4c", 0, 0.0885, 0.25], ["Ti", "4c", 0, 0.5861, 0.25], ["Ti", "8g", 0.2444, 0.3324, 0.25]], "relaxed_in": "r²SCAN", "starting_structure": "a calculated one from the Open Quantum Materials Database"}, "ground_state": {"method": "r²SCAN", "program": "our DFT code", "energy_above_hull_meV_per_atom": 71, "magnetic_order": "none"}, "notes_on_the_results": {"notes": ["The remaining notes are on the crystal's structure and ground state.", "Another structure of this formula, one from the Materials Project in space group P6_3/mmc, lies 27 meV per atom below the crystal."]}, "run_times": {"this_property": ["Our DFT code, r²SCAN single point with Bader charges (8 atoms, 576 k-points): 1.8 min on 4 vCPUs (Intel Xeon)."]}}